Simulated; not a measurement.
{"formula": "YRuSi3", "space_group": "I4mm", "property": "plasma frequency and Fermi velocity", "method": {"name": "r²SCAN", "program": "The DFT code and BoltzTraP2 26.3.1", "known_error": "In our tests on 28 metals, its plasma frequencies missed the measured ones by 13% in the median and were mostly too high, most of all in the magnets Fe and FeSn, at 1.7 and 2.6 times the measured."}, "notes": ["BoltzTraP2 interpolated the bands from 264 irreducible k-points. The sums over the Fermi surface are at 300 K, without spin–orbit coupling. The plasma frequency is Drude's, unscreened. All electrons are taken to have one mean free path λ, which isn't calculated. Correlations that make electrons heavier are left out."], "structure": {"cell": {"a": 4.139, "c": 9.894}, "sites": [["Y", "2a", 0, 0, 0], ["Ru", "2a", 0, 0, 0.3425], ["Si", "2a", 0, 0, 0.576], ["Si", "4b", 0, 0.5, 0.2344]], "relaxed_in": "r²SCAN", "starting_structure": "a calculated one from the Alexandria database"}, "values": {"plasma_frequency_eV": 4.45, "rms_fermi_velocity_1e5_m_per_s": 5.95, "resistivity_times_mean_free_path_1e-16_ohm_m2": 15.8, "lowest_plasma_frequency_eV": 4.02, "highest_plasma_frequency_eV": 5.21, "resistivity_times_mean_free_path_along_best_axis_1e-16_ohm_m2": 11.5, "resistivity_times_mean_free_path_along_worst_axis_1e-16_ohm_m2": 19.5}, "ground_state": {"method": "r²SCAN", "program": "dft", "energy_above_hull_meV_per_atom": 37, "magnetic_order": "none"}, "notes_on_the_results": {"notes": ["The plasma frequency is 4.02 eV in the ab plane and 5.21 along c, with a root mean square of 4.45. On their own k-mesh, these sums have 0.36 states per eV and atom at the Fermi level.", "The resistivity times λ is 19.5 × 10⁻¹⁶ Ω m² in the ab plane and 11.5 along c, with a harmonic mean of 15.8."]}, "run_times": {"this_property": ["r²SCAN single point with band energies, 3 runs (5 atoms, 512 k-points): from 10 s (bands at 89 k-points) to 23 s (bands at 320 k-points) on 4 vCPUs (AMD EPYC), summing to 49 s.", "BoltzTraP2, band interpolation and Boltzmann transport, 2 runs (5 atoms, 4 bands): 6 s (89 irreducible k-points) and 7 s (264 irreducible k-points) on 4 vCPUs (AMD EPYC).", "Together these used 4.1 vCPU-minutes."]}}